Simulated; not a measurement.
{"formula": "Ba5Si", "space_group": "C2/m", "property": "electric field gradients and quadrupole couplings", "method": {"name": "r²SCAN", "program": "dft", "known_error": "These runs use the DFT code's usual PAW data, as the ground state did."}, "notes": ["The gradients are for atoms at rest. Vzz is the tensor's principal value of largest size. A coupling is the size of eQVzz/h, for the isotope's tabulated quadrupole moment Q (Stone, IAEA, INDC(NDS)-0833, 2021). A site's number counts its element's sites in the structure's order.", "The gradients are those of the magnetic state, whose order, uneven filling of the orbitals or slight distortion can give a site a gradient or an asymmetry that the structure's symmetry forbids. Where it makes a site's atoms differ, the largest is given. An NQR line leaves out the hyperfine field of that order, which would split it."], "caution": "Some of these results are doubtful; see the notes after them.", "values": {"sites": {"Ba1": {"Vzz_1e21_V_per_m2": -4.9, "asymmetry": 0.15, "isotope": "137Ba", "quadrupole_coupling_size_MHz": 28.0, "highest_NQR_line_MHz": 14.0}, "Ba2": {"Vzz_1e21_V_per_m2": 5.82, "asymmetry": 0.01, "Vzz_axis": "at 88° to its shortest bond (to Si)", "isotope": "137Ba", "quadrupole_coupling_size_MHz": 33.2, "highest_NQR_line_MHz": 16.6}, "Ba3": {"Vzz_1e21_V_per_m2": 14.3, "asymmetry": 0.13, "Vzz_axis": "at 90° to its shortest bond (to Si)", "isotope": "137Ba", "quadrupole_coupling_size_MHz": 81.8, "highest_NQR_line_MHz": 41.0}, "Si": {"Vzz_1e21_V_per_m2": -2.56, "asymmetry": 0.29}}}, "structure": {"cell": {"a": 15.51, "b": 4.335, "c": 11.121, "beta": 118.27}, "sites": [["Ba", "2a", 0, 0, 0], ["Ba", "4i", 0.3444, 0, 0.2521], ["Ba", "4i", 0.387, 0, 0.6104], ["Si", "2c", 0, 0, 0.5]], "relaxed_in": "r²SCAN", "starting_structure": "a calculated one from the Alexandria database"}, "ground_state": {"method": "r²SCAN", "program": "dft", "energy_above_hull_meV_per_atom": null, "magnetic_order": "antiferromagnetic"}, "notes_on_the_results": {"notes": ["At Si, a coarser mesh of k-points may change the gradient by up to a quarter, or by 0.04 × 10²¹ V/m² where it is small.", "The remaining notes are on the crystal's structure and ground state.", "DFT often gives a metal weak moments that the real one lacks, so this one's may not be real.", "Against the structure on which the magnetic orders were first compared, the lowest one's relaxation strains the crystal by up to 2.8% and shifts atoms by up to 0.07 Å.", "We don't give the energy above the hull, which is in doubt."]}, "run_times": {"this_property": ["r²SCAN single point with electric field gradients (12 atoms, 320 k-points, spin-polarised): 63 s on 16 vCPUs (Intel Xeon).", "r²SCAN single point with electric field gradients on a coarser k-mesh as a check (12 atoms, 144 k-points, spin-polarised): 1.7 min on 16 vCPUs (Intel Xeon).", "Together these used 44 vCPU-minutes."]}}